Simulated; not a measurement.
{"formula": "Ba5RhAu", "space_group": "C2/c", "property": "relaxed structure and formation energy", "method": {"name": "r²SCAN", "program": "dft", "known_error": "On alloys and other crystals with few anions or none in our tests, it missed measured formation enthalpies by 0.05 eV per atom and volumes by 1.5% on average. Its competing phases and elements may have used any of our builds. Put on one zero, their energies agreed within 0.13 meV per atom in nine of ten, but about one magnetic run in fifty ended in another state."}, "notes": ["A learned potential took the relaxation's first steps, and DFT finished it. No distortion of lower symmetry was looked for, except any that an order of spins or orbitals brings, so the crystal may be unstable against one.", "The values with spin–orbit coupling rest on a further run, with no atom moved. All the others leave it out.", "The hull is built from a list of measured and predicted phases of these elements, in the same method. Most of those were relaxed by a learned potential and then loosely by DFT, which in a few left the potential's cell as it was.", "In our tests the cohesive energies of 22 transition metals missed by 0.4 eV per atom on average, and a compound carries its elements' errors in proportion.", "The states at the Fermi level are averaged over about 0.1 eV.", "A label such as Ba1 counts that element's sites, in the structure's order.", "The formation energy is relative to bcc Ba, fcc Rh and fcc Au.", "Our list of phases has no other structure of this formula, so none was compared."], "structure": {"cell": {"a": 11.904, "b": 10.353, "c": 11.85, "beta": 110.16}, "sites": [["Ba", "4e", 0, 0.738, 0.25], ["Ba", "8f", 0.1097, 0.3085, 0.1464], ["Ba", "8f", 0.1928, 0.0282, 0.5106], ["Rh", "4c", 0.25, 0.25, 0], ["Au", "4e", 0, 0.0545, 0.25]], "relaxed_in": "r²SCAN", "before_relaxation": {"source": "a calculated one from the Alexandria database", "space_group": "C2/c", "cell": {"a": 11.9, "b": 10.238, "c": 12.098, "beta": 111}, "sites": [["Ba", "4e", 0, 0.7418, 0.25], ["Ba", "8f", 0.1033, 0.3221, 0.1403], ["Ba", "8f", 0.1899, 0.0337, 0.5171], ["Rh", "4c", 0.25, 0.25, 0], ["Au", "4e", 0, 0.0663, 0.25]]}}, "values": {"formation_energy_eV_per_atom": -0.305, "energy_above_hull_meV_per_atom": 70, "cohesive_energy_eV_per_atom": 3.03, "band_gap_eV": 0.0, "states_at_fermi_level_per_eV_per_atom": 0.53, "unenhanced_sommerfeld_coefficient_mJ_per_K2_per_mol_of_atoms": 1.26, "density_g_per_cm3": 4.78, "volume_Å3_per_atom": 48.96, "magnetic_order": "none", "formation_energy_with_spin_orbit_eV_per_atom": -0.301, "band_gap_with_spin_orbit_eV": 0.0, "states_at_fermi_level_with_spin_orbit_per_eV_per_atom": 0.51, "dimensions_of_bonding": 3, "is_polar": false, "nearest_neighbours_Å": {"Ba–Rh": 2.86, "Ba–Au": 3.16}, "neighbours": {"Ba1": "1 Au at 3.28 Å and 2 Rh at 3.40 Å", "Ba2": "1 Rh at 2.86 Å and 1 Au at 3.35 Å (Rh–Ba–Au 116°)", "Ba3": "1 Rh at 2.97 Å and 1 Au at 3.16 Å (Rh–Ba–Au 98°)", "Rh": "6 Ba (2 at 2.86, 2 at 2.97 and 2 at 3.40 Å) [octahedron, uneven bonds, angles 86 to 94°]", "Au": "5 Ba (2 at 3.16, 1 at 3.28 and 2 at 3.35 Å)"}, "lowest_mixture_of_other_formulas": [{"formula": "Ba6RhAu2", "space_group": "P2_1/c", "share_of_atoms": 0.643, "formation_energy_eV_per_atom": -0.472, "structure_is_from": "OQMD"}, {"formula": "Ba4Rh", "space_group": "P3_121", "share_of_atoms": 0.357, "formation_energy_eV_per_atom": -0.199, "structure_is_by_analogy": true}], "energy_above_that_mixture_meV_per_atom": 70}, "notes_on_the_results": {"notes": ["No moments survive from a start with parallel spins."]}, "run_times": {"relaxation_and_ground_state": ["The learned potential PET-MAD, first guess at the structure, which DFT may not use (14 atoms): 21 s on 4 vCPUs (AMD EPYC).", "r²SCAN single point, 2 runs (14 atoms): 23 s (48 k-points, light settings) and 63 s (16 k-points, spin-polarised) on 4 vCPUs (Intel Xeon).", "r²SCAN single point (14 atoms, 48 k-points, spin-polarised, light settings): 28 s on 16 vCPUs (Intel Xeon).", "r²SCAN relaxation, 3 runs (14 atoms): from 30 s (147 k-points, 2 steps) to 34 s (36 k-points, 6 steps) on 16 vCPUs (Intel Xeon), summing to 95 s.", "r²SCAN single point with band energies (14 atoms, 64 k-points, bands at 131 k-points): 48 s on 16 vCPUs (Intel Xeon).", "r²SCAN single point with density of states (14 atoms, 45 k-points, 360-point k-mesh for the density of states): 27 s on 16 vCPUs (Intel Xeon).", "r²SCAN+SOC single point with density of states (14 atoms, 45 k-points, 360-point k-mesh for the density of states): 2.1 min on 16 vCPUs (Intel Xeon).", "Together these used 94 vCPU-minutes."]}}